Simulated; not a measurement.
{"material": "amorphous Sb₄₀Ge₂₈Te₃₂", "family": "infrared chalcogenide glasses", "design": {"base": "Ge", "second": "Sb", "second_percent": 40, "third": "Te", "third_percent": 32, "fourth": null, "fourth_percent": 0}, "nominal_atomic_percent": {"Ge": 28.0, "Sb": 40.0, "Te": 32.0}, "method": "One cell of this glass, which learned potentials quenched from the melt and DFT then relaxed. One cell's values scatter about the glass's. The melts were cooled under a load, which was chosen to bring six trial glasses near their measured densities. So fast a quench leaves more disorder than a real glass has, and the composition may really crystallise or unmix. VASP then calculated the cells in r²SCAN+rVV10 at one k-point, without spin. A cell counts as relaxed if no force is over 0.15 eV/Å. A learned potential proposes how the ions follow a strain or a field, and directions in which it slides are pinned. That can leave one cell's modulus a fifth too high. The moduli are Voigt's averages, an upper bound. Neighbours are counted within 0.4 Å of the sum of their covalent radii but not across four-membered rings, and their means are over the atoms. The mean bond length averages each kind of bond's median. The formation energy is from the elements' crystals and molecules, whose runs had their own cutoff and k-meshes, with no correction. The electrons' responses are plain r²SCAN's. The spectrum is of independent electrons on a finer mesh, with the empty bands raised by HSE06's shift. Tauc's line is fitted where α is 100,000 to 400,000 per cm. The index is at 1550 nm, from that spectrum alone. The index leaves out the defects' absorption, below the Tauc gap or under 0.25 eV in r²SCAN. A nearly gapless cell's index can be a fifth from the others'.", "check_against_measurements": {"summary": "Against measurements on chalcogenide films and glasses, this method's mean error, and its root-mean-square error in a change, were: density 3% low and 4% (32 cases, and 1 with no value); Young's modulus 14% low and 20% (32 cases); index 7% high and 11% (18 cases); dielectric constant κ 4% high and 24% (8 cases, and 2 with no value); Tauc gap 22% low and 29% (27 cases). Over amorphous materials of all sorts, they were 1% high and 2% for 50 bond lengths, and 1% high and 13% for 53 coordination numbers. Between like materials the Tauc gap did no better than predicting no change. There were too few cases to judge dielectric constant κ. No formation energy or thermal conductivity was compared.", "properties": {"density": {"bar": "met", "least_change_taken_as_resolved": "10%"}, "Young's modulus": {"bar": "missed, with an error in a change of 20%, against a bar of 13% and 44% for predicting no change", "least_change_taken_as_resolved": "22%"}, "refractive index": {"bar": "missed, with an error in a change of 11%, against a bar of 3.5% and 22% for predicting no change", "least_change_taken_as_resolved": "13%"}, "mean bond length": {"bar": "missed, with an error in a change of 2.7% among films, against a bar of 2% and 22% for predicting no change", "least_change_taken_as_resolved": "4%"}, "mean coordination number": {"bar": "missed, with an error in a change of 13% (15% among films), against a bar of 10% and 69% for predicting no change", "least_change_taken_as_resolved": "17%"}}, "failed": {"Tauc gap, between like materials": "an error in a change of 29%, against a bar of 9% and 24% for predicting no change"}}, "atoms_in_the_cell": {"Ge": 28, "Sb": 40, "Te": 32}, "density_g_per_cm3": 5.822, "youngs_modulus_gpa": 31.19, "mean_coordination": 3.06, "mean_bond_length_angstrom": 2.775, "formation_energy_ev_per_atom": 0.094, "bulk_modulus_gpa": 25.921, "shear_modulus_gpa": 12.001, "failures": [], "structure_from_the_learned_potential": {"cubic_cell_side_angstrom": 14.552, "positions_angstrom": {"Ge": [[1.019, 4.066, 6.998], [2.788, 0.268, 7.849], [13.031, 9.376, 2.287], [6.908, 11.339, 14.208], [4.096, 14.077, 14.474], [1.444, 12.393, 1.601], [0.61, 0.084, 2.307], [4.466, 10.717, 9.429], [4.839, 3.566, 8.052], [12.26, 0.828, 7.619], [0.187, 5.534, 5.212], [7.84, 9.051, 13.712], [9.279, 8.079, 2.768], [0.468, 12.633, 10.15], [3.343, 4.904, 6.643], [7.449, 9.495, 3.584], [2.381, 7.797, 1.307], [4.751, 0.266, 3.501], [3.328, 7.336, 3.527], [13.355, 13.57, 6.216], [10.138, 2.087, 0.379], [11.191, 9.129, 3.96], [6.807, 5.306, 5.659], [14.095, 1.236, 0.402], [9.824, 3.481, 8.49], [9.933, 8.438, 0.352], [5.143, 8.848, 4.168], [1.396, 9.994, 13.038]], "Sb": [[1.367, 7.97, 5.199], [13.36, 0.849, 11.242], [10.322, 11.604, 4.59], [5.15, 3.358, 0.091], [4.978, 4.373, 11.917], [8.212, 0.574, 1.53], [1.033, 5.71, 11.889], [11.115, 4.3, 1.562], [1.18, 1.761, 12.901], [0.174, 12.223, 13.824], [2.413, 13.838, 12.372], [7.771, 2.183, 9.702], [14.104, 7.994, 13.045], [13.75, 3.867, 0.566], [11.962, 10.35, 0.047], [4.095, 11.964, 1.601], [13.486, 8.805, 9.888], [3.052, 7.416, 7.523], [3.65, 6.863, 12.37], [9.675, 2.459, 12.335], [3.123, 3.11, 10.149], [10.849, 12.709, 1.284], [12.365, 3.445, 12.108], [11.067, 6.194, 13.833], [7.917, 8.277, 11.112], [8.088, 10.378, 6.021], [6.685, 4.892, 9.514], [13.596, 9.525, 7.037], [6.603, 1.64, 7.076], [3.733, 9.611, 14.293], [14.303, 7.247, 1.348], [0.158, 1.555, 4.555], [11.323, 7.924, 6.33], [7.796, 12.821, 10.569], [12.842, 13.29, 3.341], [11.875, 0.173, 14.02], [7.683, 4.84, 0.621], [10.533, 2.309, 6.15], [6.342, 12.633, 5.228], [12.145, 4.632, 9.464]], "Te": [[8.788, 5.781, 7.655], [6.717, 2.214, 3.267], [12.158, 5.548, 5.05], [11.864, 1.395, 3.417], [6.429, 0.835, 13.782], [1.925, 10.259, 10.405], [3.994, 10.976, 5.126], [0.383, 10.81, 3.432], [6.239, 7.275, 0.3], [0.743, 3.997, 3.083], [5.411, 13.651, 7.786], [9.052, 12.573, 13.11], [5.924, 7.792, 6.431], [1.06, 12.619, 7.385], [4.208, 4.938, 4.097], [10.822, 0.146, 9.704], [3.062, 1.337, 1.572], [11.679, 11.677, 7.159], [7.791, 11.678, 2.267], [3.117, 1.432, 5.382], [8.593, 5.662, 3.653], [2.621, 5.42, 0.188], [9.098, 14.428, 6.354], [4.531, 0.792, 10.779], [0.618, 6.118, 8.807], [5.24, 8.18, 10.1], [14.381, 1.962, 8.768], [11.115, 7.255, 10.17], [8.893, 10.418, 9.609], [8.721, 5.154, 12.452], [12.646, 11.414, 10.651], [5.35, 11.882, 11.664]]}}, "structure_relaxed_by_dft": {"cubic_cell_side_angstrom": 14.633, "positions_angstrom": {"Ge": [[1.03, 4.026, 7.075], [2.836, 0.246, 7.687], [13.081, 9.439, 2.219], [6.861, 11.391, 14.425], [4.097, 14.023, 14.449], [1.405, 12.451, 1.563], [0.684, 0.139, 2.29], [4.584, 10.74, 9.482], [4.881, 3.704, 8.211], [12.36, 0.8, 7.666], [0.277, 5.631, 5.282], [7.879, 9.155, 13.944], [9.326, 8.15, 2.856], [0.6, 12.666, 10.089], [3.358, 4.941, 6.702], [7.516, 9.597, 3.698], [2.421, 7.949, 1.425], [4.806, 0.303, 3.336], [3.367, 7.493, 3.677], [13.368, 13.536, 6.305], [10.162, 2.082, 0.368], [11.267, 9.227, 3.957], [6.847, 5.297, 5.813], [14.124, 1.239, 0.395], [9.893, 3.441, 8.484], [9.984, 8.49, 0.45], [5.222, 8.96, 4.354], [1.454, 10.03, 13.062]], "Sb": [[1.445, 8.122, 5.405], [13.384, 0.753, 11.354], [10.402, 11.71, 4.738], [5.189, 3.343, 0.005], [4.914, 4.276, 11.911], [8.128, 0.556, 1.311], [0.924, 5.586, 11.861], [11.205, 4.288, 1.556], [1.145, 1.682, 12.912], [0.056, 12.154, 13.879], [2.217, 13.736, 12.458], [7.789, 2.23, 9.67], [14.253, 8.006, 13.035], [13.794, 3.892, 0.419], [11.96, 10.456, 0.018], [4.062, 11.986, 1.682], [13.571, 8.77, 9.917], [3.133, 7.439, 7.663], [3.536, 6.729, 12.523], [9.611, 2.444, 12.405], [2.978, 3.083, 10.157], [11.001, 12.832, 1.36], [12.313, 3.339, 12.16], [11.167, 6.276, 13.986], [7.979, 8.324, 11.388], [8.038, 10.703, 6.09], [6.792, 4.984, 9.722], [13.576, 9.49, 7.066], [6.485, 1.849, 7.047], [3.753, 9.75, 14.447], [14.446, 7.328, 1.247], [0.3, 1.69, 4.517], [11.308, 7.911, 6.267], [7.922, 12.829, 10.702], [13.049, 13.396, 3.434], [11.863, 0.182, 14.116], [7.659, 4.95, 0.655], [10.631, 2.231, 6.144], [6.372, 12.943, 5.159], [12.197, 4.578, 9.504]], "Te": [[8.912, 5.787, 7.699], [6.754, 2.228, 3.095], [12.306, 5.569, 5.053], [12.158, 1.485, 3.393], [6.4, 0.937, 13.606], [2.032, 10.304, 10.407], [4.052, 11.143, 5.225], [0.379, 10.833, 3.397], [6.144, 7.318, 0.174], [0.81, 4.103, 3.061], [5.461, 13.857, 7.769], [9.008, 12.733, 13.35], [6.011, 7.788, 6.596], [1.079, 12.608, 7.254], [4.25, 5.06, 4.165], [10.846, 0.033, 9.653], [3.055, 1.315, 1.383], [11.726, 11.645, 7.349], [7.802, 11.789, 2.375], [3.38, 1.599, 5.276], [8.55, 5.721, 3.637], [2.79, 5.519, 0.399], [9.061, 14.534, 6.236], [4.187, 0.612, 10.62], [0.625, 6.1, 8.933], [5.366, 8.241, 10.307], [14.477, 1.858, 8.902], [11.199, 7.195, 10.228], [9.041, 10.378, 9.839], [8.855, 5.192, 12.537], [12.877, 11.466, 10.744], [5.406, 12.012, 11.706]]}}, "run_times": ["melt and quench on a learned NEP in LAMMPS, and an anneal on PET-MAD-S 1.6, 6 runs (100 atoms): 703 to 983 s each on 4 vCPUs (Intel Xeon).", "r²SCAN+rVV10 relaxation in VASP, 6 runs (100 atoms): 588 to 993 s each on 16 vCPUs (AMD EPYC).", "r²SCAN response to a field in VASP, with no result, 3 runs: 98 to 243 s each on 16 vCPUs (AMD EPYC).", "r²SCAN+rVV10 elastic constants in VASP, 6 runs (100 atoms): 798 to 1,974 s each on 16 vCPUs (AMD EPYC, Intel Xeon).", "HSE06 levels in VASP, 4 runs (100 atoms): 177 to 261 s each on 16 vCPUs (AMD EPYC).", "r²SCAN optical spectrum in VASP, 4 runs (100 atoms): 386 to 755 s each on 16 vCPUs (AMD EPYC, Intel Xeon).", "r²SCAN response to a field in VASP (100 atoms): 2,443 s on 16 vCPUs (AMD EPYC).", "r²SCAN+rVV10 force constants in VASP (100 atoms): 470 s on 16 vCPUs (Intel Xeon)."]}